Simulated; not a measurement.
{"formula": "Na3YbBr6", "space_group": "C2", "property": "refractive index and optical absorption", "method": {"name": "r²SCAN+rVV10 by independent particles, moved to HSE06's gap, without excitons, local fields, phonons or spin–orbit coupling", "program": "dft", "known_error": "In our test on PbTe, whose gap spin–orbit coupling nearly closes, this method falsely made it a solar cell of 28% efficiency."}, "notes": ["Spin–orbit coupling, which is left out, splits a partly filled f shell, and may change the gap and this spectrum markedly.", "The onsets share the error of HSE06's gap. We have no test on such magnets, and in our tests on 44 magnetic insulators of 3d metals HSE06 missed the measured gap by 0.7 eV on average.", "The remaining notes are on the crystal's structure and ground state.", "r²SCAN binds trivalent Yb too weakly, by about 0.6 eV for each Yb atom beyond its usual error, and divalent YbCl₂ by 0.4, in our tests against measurement. It also puts Yb's filled 4f levels too high, which narrows the gap of a compound of divalent Yb or closes it.", "The ground state's two gaps alone don't show whether spin–orbit coupling has inverted the bands.", "Beside the open 4f shell of trivalent Ce, Eu or Yb, the gap in r²SCAN+rVV10 usually opens at the 4f levels, and was 4 to 8 times too narrow in our tests on five oxides.", "With spin–orbit coupling a gap in r²SCAN+rVV10 is usually too narrow, unless the bands are inverted, so it needn't be nearer the real one than the gap without.", "r²SCAN+rVV10 can choose the wrong magnetic order, or give one to a crystal that really has none."], "caution": "Some of these results are doubtful; see the notes after them.", "values": {"refractive_index_at_long_wavelengths": 1.74, "electronic_permittivity": 3.03, "refractive_index_at_589_nm": 1.83, "refractive_index_at_589_nm_by_polarisation": {"along b": 1.81, "nearly perpendicular to the bc plane": 1.82, "at 8° from c": 1.87}, "birefringence_at_long_wavelengths": 0.028, "birefringence_at_589_nm": 0.056, "abbe_number": null, "onset_of_direct_absorption_at_1_per_μm_eV": 2.67, "onset_above_band_gap_eV": 0.02, "onset_of_direct_absorption_at_10_per_μm_eV": 2.75, "direct_absorption_at_589_nm_per_μm": 0, "efficiency_of_an_ideal_solar_cell_0.5_μm_thick_by_direct_absorption_percent": 9.3}, "structure": {"cell": {"a": 7.249, "b": 12.427, "c": 7.015, "beta": 110.57}, "sites": [["Na", "2a", 0, 0, 0], ["Na", "2a", 0, 0.3315, 0], ["Na", "2b", 0, 0.493, 0.5], ["Yb", "2a", 0, 0.6687, 0], ["Br", "4c", 0.237, 0.509, 0.2407], ["Br", "4c", 0.2335, 0.6653, 0.7619], ["Br", "4c", 0.2417, 0.8265, 0.2406]], "relaxed_in": "r²SCAN+rVV10", "starting_structure": "a guess, made by putting other elements into another crystal's structure, and relaxing or resizing it with learned potentials"}, "ground_state": {"method": "r²SCAN+rVV10", "program": "dft", "energy_above_hull_meV_per_atom": 7, "magnetic_order": "antiferromagnetic"}, "notes_on_the_results": {"notes": ["Spin–orbit coupling takes much of r²SCAN+rVV10's gap, so this spectrum, which lacks it, may be far from the real one.", "Every transition is moved up by 2.21 eV, which makes the least direct gap 2.65 eV, as in HSE06. That is also its band gap.", "The transition across r²SCAN+rVV10's least direct gap is forbidden or nearly so: its Kane energy 2|p|²/m is under 0.01 eV. No transition at that point up to 3.0 eV higher has a mean Kane energy of 1 eV. But absorption is strong just above that gap, so the transition across the least direct gap doesn't describe the edge.", "The polarisations' onsets lie close together: their spread, from where one reaches 1 per μm to where all do, is 0.05 eV.", "Up to 10 eV, the mean ε₂, smoothed by 0.1 eV, has peaks of 2.1 at 2.9 eV, 0.54 at 4.0 eV, 0.33 at 5.2 eV and 5.1 at 8.5 eV.", "The mean index rises by 0.1871 from 656 to 486 nm, for an Abbe number of 4.5, which doesn't count, since the crystal absorbs at or near those wavelengths.", "Sunlight (AM1.5G) offers 4.5 mA/cm² above the band gap of 2.65 eV, of which a film 500 nm thick on a mirror, with no reflection at its front, absorbs 4.3. With only the radiative loss of a perfect absorber with that gap, a film's efficiency would be 9.3%. That is as uncertain as the absorption near the edge.", "The shift exceeds the gap that it corrects, so the strength of the absorption near the edge is uncertain. Where that absorption is strong, the index is uncertain too, even at long wavelengths. In a magnet one shift for all transitions is crude, and those within an ion's own shell, which colour many such crystals, are missing. r²SCAN+rVV10 misplaces the f levels of Yb, so the transitions from or to them are unreliable."]}, "run_times": {"this_property": ["HSE06 single point with band energies (20 atoms, 12 k-points, bands at 6 k-points, spin-polarised): 22 min on 16 vCPUs (Intel Xeon).", "r²SCAN+rVV10 single point with independent-particle optics, 2 runs (20 atoms, 80 k-points, spin-polarised): 3.3 min (1 k-point for the optics, 36 empty bands) and 49 min (114 empty bands, k·p interpolation between the k-points) on 16 vCPUs (Intel Xeon).", "Together these used 20 vCPU-hours."]}}